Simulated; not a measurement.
{"material": "amorphous Ti₅₀Zr₅₀", "nominal_atomic_percent": {"Ti": 50.0, "Zr": 50.0}, "how_its_cells_were_made": "The learned potential PET-MAD-S 1.6 cooled 6 melts of about 100 atoms (starting temperature 1700 to 1800 K) at 14 to 120 K/ps, with its pressure corrected to DFT's, to 45% of their starting temperature, and then to 300 K in a few ps. VASP, in r²SCAN at one k-point, without spin, then relaxed each glass's atoms and volume at 0 K. So fast a quench leaves more disorder than a real glass has, and the composition may really crystallise or unmix.", "cell": "Number 3 of 4. One cell's values scatter about the glass's.", "atoms_in_the_cell": {"Ti": 50, "Zr": 50}, "structure": {"method": "A learned potential's quench, relaxed in r²SCAN by VASP.", "cubic_cell_side_angstrom": 12.666, "positions_angstrom": {"Ti": [[0.68, 12.44, 2.31], [12.24, 10.96, 0.1], [3.99, 9.63, 6.6], [9.8, 11.56, 8.28], [5.62, 6.37, 3.6], [5.14, 5.68, 0.96], [6.59, 10.44, 7.23], [9.89, 11.89, 0.71], [1.61, 0.82, 12.66], [7.57, 0.32, 7.27], [0.31, 10.52, 9.95], [10.66, 2.4, 3.86], [1.5, 2.6, 2.24], [8.45, 6.85, 3.49], [3.16, 7.59, 0.96], [0.38, 5.09, 0.99], [5.7, 9.36, 9.59], [3.73, 8.35, 3.68], [5.87, 7.62, 7.41], [5.49, 4.95, 8.59], [4.73, 3.53, 3.81], [10.25, 4.11, 9.57], [3.48, 7.73, 8.57], [11.5, 9.45, 7.62], [12.31, 0.03, 7.93], [3.71, 6.48, 5.92], [10.08, 9.0, 0.45], [3.9, 2.95, 0.94], [2.19, 10.98, 12.05], [11.85, 9.48, 2.66], [9.96, 1.5, 8.69], [8.07, 6.57, 0.76], [2.93, 5.57, 12.03], [10.98, 6.85, 2.19], [10.14, 10.92, 10.9], [0.79, 7.27, 3.02], [3.42, 0.14, 1.78], [3.09, 1.54, 4.27], [8.34, 7.16, 6.38], [11.48, 3.48, 11.69], [1.9, 0.2, 9.83], [1.55, 10.62, 7.47], [6.43, 2.04, 12.61], [4.96, 10.86, 2.91], [10.2, 0.45, 6.12], [0.82, 8.04, 8.45], [12.18, 11.01, 5.5], [5.11, 4.1, 11.35], [2.31, 8.3, 11.01], [3.23, 10.44, 9.68]], "Zr": [[7.69, 11.86, 4.29], [2.79, 4.92, 8.92], [8.85, 9.61, 2.84], [4.72, 9.93, 12.48], [1.44, 8.57, 5.51], [6.21, 8.52, 1.74], [5.26, 7.03, 11.05], [1.69, 3.24, 11.57], [7.05, 4.08, 2.32], [4.51, 0.16, 11.65], [7.8, 2.19, 4.97], [0.7, 5.76, 6.64], [2.03, 9.92, 2.01], [6.41, 5.04, 5.75], [9.16, 1.41, 11.58], [7.91, 6.29, 9.43], [10.27, 6.19, 11.71], [9.36, 9.97, 5.79], [10.01, 4.34, 1.59], [0.3, 1.25, 4.91], [7.99, 4.25, 11.7], [4.79, 12.38, 8.28], [0.5, 2.82, 8.8], [0.3, 5.7, 10.23], [11.16, 7.6, 5.02], [11.92, 0.6, 10.81], [7.03, 11.59, 0.72], [11.12, 8.35, 10.26], [2.77, 5.33, 2.91], [11.3, 3.31, 6.59], [10.69, 12.07, 3.42], [5.85, 1.13, 2.73], [12.53, 4.56, 3.83], [2.47, 3.74, 5.89], [2.34, 11.38, 4.6], [11.62, 1.75, 1.18], [7.26, 11.82, 10.16], [0.16, 8.02, 0.2], [8.46, 3.84, 7.46], [8.52, 9.1, 8.72], [9.55, 4.93, 4.77], [5.18, 2.56, 6.76], [2.36, 0.92, 7.04], [6.35, 8.94, 4.8], [6.9, 2.27, 9.59], [5.18, 12.4, 5.44], [10.64, 6.41, 7.87], [7.78, 8.92, 11.68], [3.87, 2.29, 9.58], [8.64, 1.43, 2.03]]}}, "density": {"method": "The volume that VASP's r²SCAN gave after the learned potential's quench.", "known_error": "Against 31 measured amorphous metals it was 3% high on average, and its root-mean-square error in a change was 9%.", "g_per_cm3": 5.68}, "resistivity": {"method": "Calculated by the Kubo–Greenwood formula, in r²SCAN without spin, by our plane-wave PAW DFT code, at 500 eV on a shifted 3×3×3 mesh. The formula's delta function is broadened to a half-width of 0.1 eV at 1/e of its height. The conductivity is averaged over the axes. The structure is VASP's relaxed one, with no thermal motion, so the temperature enters only by the Fermi function. Spin–orbit coupling, localisation beyond the cell, and a real sample's impurities, voids and surfaces are left out.", "known_error": "It narrowly missed our bar on 93 measured amorphous metals with under 40% of Mn, Fe and Co. It was about 10% low on average, and the root-mean-square error of the logarithm was 26% (32% among films), against 53% for one constant. By a split made afterwards, the 71 that are based on transition metals give 21% against 28%, with 83% of clearly different pairs in the right order, where our bar is 85%. All ten that measure over 300 µΩ cm came out at 0.4 to 0.7 of that. Only one of the 93 held nitrogen, and none was a boride or phosphide of an early transition metal.", "cautions": ["Some of these results are doubtful; see the notes after them."], "at_300_k_microohm_cm": 166.0, "at_other_broadenings_microohm_cm": {"0.05 eV": 169.0, "0.2 eV": 159.0, "0.4 eV": 150.0}, "notes_on_the_results": {"cautions": ["In this cell, the program found no broadening at which the conductivity is level at 300 K.", "Among the checked alloys that were calculated at 100 to 200 µΩ cm, one constant did as well as this method (22%), so a small difference from another such alloy may not be real."]}}, "density_of_states": {"method": "Our sums over the same levels, in r²SCAN without spin, by our plane-wave PAW DFT code, each broadened by exp(−x²/s²) with s = 0.15 eV, and counting both spins.", "known_error": "It wasn't checked against measurements. A measured Sommerfeld coefficient is larger than the bare one, by the electrons' coupling to vibrations and spins.", "at_the_fermi_level_per_ev_and_atom": 1.2}, "run_times": ["r²SCAN ground state and Kubo–Greenwood sums in our DFT code (100 atoms): 365 s on 16 vCPUs (AMD EPYC)."]}